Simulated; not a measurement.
{"formula": "NbPtAl", "space_group": "P6_3/mmc", "property": "orbital make-up of the electronic states", "method": {"name": "r²SCAN, with Löwdin's projections of the states", "program": "our DFT code", "known_error": "In our tests on 61 crystals, our DFT code and VASP agreed within 0.05 eV on a centre and 1 point on a share nine times in ten, but another choice of orbitals often changes a share by 10 to 60% of itself, and typically moves a centre by 0.1 eV, or by 0.3 for an early metal's d and 0.7 for a metal's p."}, "notes": ["Our DFT code projects the states on free atoms' orbitals, made orthogonal by Löwdin's method, and our own script averages over energy, so counts and shares are approximate.", "A shell's centre is the mean energy of the middle 80% of its filled states, over all its element's atoms, and its marks are the means around their 10% and 90% points. Its count includes its share of the bonds, so a formally empty shell has one too.", "Energies are from the Fermi level, and states are counted down to −12 eV, or −17 for Nb 4d and Al 3p. A shell may have gaps between its marks, so its centre is a mean and needn't be a level. Weight in a distant band can pull a mark far out, and the centre too.", "Densities of states are of both spins, and are converged to about 5%, except beside narrow peaks and in dips. Those at the Fermi level are averaged over about 0.1 eV, so beside a steep edge they take in its tail.", "The rest of the states lies in shells that aren't named, such as most elements' outer s, or in no orbital, as between the atoms. Most metals' empty p shells aren't projected on, so their neighbours' counts and shares take in part of that weight.", "These states are calculated without spin–orbit coupling, which would split Pt 5d."], "structure": {"cell": {"a": 4.478, "c": 5.457}, "sites": [["Nb", "2a", 0, 0, 0], ["Pt", "2c", "1/3", "2/3", 0.25], ["Al", "2d", "1/3", "2/3", 0.75]], "relaxed_in": "r²SCAN", "starting_structure": "a calculated one from the Alexandria database"}, "values": {"filled_shells": {"Nb 4d": {"electrons_per_atom": 4.2, "centre_eV": -2.75, "lower_mark_eV": -6.2, "upper_mark_eV": -0.4}, "Pt 5d": {"electrons_per_atom": 8.9, "centre_eV": -4.37, "lower_mark_eV": -5.9, "upper_mark_eV": -2.3}, "Al 3p": {"electrons_per_atom": 2.3, "centre_eV": -3.85, "lower_mark_eV": -7.1, "upper_mark_eV": -0.8}}, "states_at_the_fermi_level_per_eV_per_atom": 0.61, "mean_states_per_eV_per_atom_in_ranges_from_the_fermi_level": {"−1.5 to 0 eV": 0.55, "−0.3 to 0 eV": 0.62, "0 to 0.3 eV": 0.71, "0 to 1.5 eV": 0.78}, "shares_at_the_fermi_level_percent": {"Nb 4d": 55, "Al 3p": 19, "Pt 5d": 14, "the rest": 12}, "states_at_the_fermi_level_per_eV_per_atom_of_its_element": {"Nb 4d": 1.0, "Pt 5d": 0.26, "Al 3p": 0.34}}, "ground_state": {"method": "r²SCAN", "program": "our DFT code", "energy_above_hull_meV_per_atom": 58, "magnetic_order": "none"}, "notes_on_the_results": {"notes": ["Within 1.5 eV of the Fermi level the density of states, per eV and atom and averaged over about 0.1 eV, is highest (1.02) at +0.40 eV. Within 1.5 eV of the Fermi level it is lowest (0.37) at −0.85 eV."]}, "run_times": {"this_property": ["Our DFT code, r²SCAN single point with density of states (6 atoms, 567 k-points, 3,468-point k-mesh for the density of states): 19 s on 4 vCPUs (AMD EPYC)."]}}